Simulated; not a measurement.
{"formula": "CuGaSe2", "space_group": "P3m1", "property": "Seebeck coefficient against doping and temperature", "of": {"carriers": "electrons"}, "method": {"name": "Boltzmann equation at a constant relaxation time, on r²SCAN's bands with spin–orbit coupling", "program": "The DFT code and BoltzTraP2 26.3.1", "known_error": "In our tests on six undoped semimetals at 300 K, it had the wrong sign in four, and missed the measured coefficients by 9 to 177 μV/K. In later tests with the DFT code on ScAs and WSi₂, whose bands overlap by over 1 eV, it had the right signs, and missed their small coefficients by up to 7 μV/K. Our only test on a doped crystal whose bands overlap by over 0.1 eV in r²SCAN was Cu₃SbSe₄, which is really a semiconductor, and there it missed measured coefficients by up to 340 μV/K."}, "notes": ["BoltzTraP2 interpolated the bands from 723 k-points that symmetry leaves distinct, and misses further points near the edges by about 1 meV.", "Each mass is that of one parabolic band with as many electrons and the same conductivity or Seebeck coefficient. Those are of the electrons alone, and count the undoped crystal's own among them.", "The values without an axis are for grains of all orientations side by side.", "While one sign of carrier conducts, the coefficient depends on how the relaxation time changes with energy, and not on its length. The second set of values has scattering in proportion to the density of states, which in doped crystals missed measurements by more, nearly always falling short, and sometimes had the wrong sign. Among undoped semimetals it had the measured sign in CoSi, NbP, NbAs, TaAs and ScAs, but on r²SCAN's bands not in Fe₂VAl.", "Doping only moves the Fermi level in the static crystal's bands, which is crude at 10²¹ per cm³. Phonon drag and polarons are left out, and whether the crystal can be so doped or so heated isn't calculated.", "The remaining notes are on the crystal's structure and ground state.", "r²SCAN puts Cu's and Ag's filled d levels too high, so such a compound's gap is typically 0.6 to 1.1 eV too narrow, and can close."], "caution": "Some of these results are doubtful; see the notes after them.", "structure": {"cell": {"a": 3.965, "c": 6.497}, "sites": [["Cu", "1a", 0, 0, 0], ["Ga", "1b", "1/3", "2/3", 0.4552], ["Se", "1a", 0, 0, 0.621], ["Se", "1b", "1/3", "2/3", 0.0953]], "relaxed_in": "r²SCAN", "starting_structure": "a calculated one from the Alexandria database"}, "values": {"net_doping_per_cm3": [1e+18, 1e+19, 1e+20, 1e+21], "seebeck_coefficient_microvolt_per_K": {"300 K": [-29, -30, -37, -35], "600 K": [-22, -23, -32, -66], "900 K": [-29, -30, -40, -90]}, "seebeck_coefficient_with_scattering_by_density_of_states_microvolt_per_K": {"300 K": [-65, -66, -75, 33], "600 K": [-85, -85, -87, 11], "900 K": [-68, -68, -68, -14]}, "seebeck_coefficient_by_axis_microvolt_per_K": {"a": {"300 K": [-21, -22, -28, -38], "600 K": [-11, -12, -22, -71], "900 K": [-18, -19, -30, -96]}, "c": {"300 K": [-61, -62, -67, -27], "600 K": [-66, -66, -68, -51], "900 K": [-70, -71, -74, -72]}}, "conductivity_over_relaxation_time_1e18_per_ohm_m_s": {"300 K": [20, 20, 22, 53], "600 K": [25, 25, 26, 53], "900 K": [31, 32, 32, 56]}, "conductivity_over_relaxation_time_by_axis_1e18_per_ohm_m_s": {"a": {"300 K": [24, 24, 25, 60], "600 K": [30, 30, 30, 61], "900 K": [37, 37, 38, 64]}, "c": {"300 K": [12, 12, 14, 39], "600 K": [16, 16, 18, 38], "900 K": [20, 20, 21, 38]}}, "undoped_seebeck_coefficient_microvolt_per_K": {"300 K": -29, "600 K": -22, "900 K": -29}, "undoped_seebeck_coefficient_with_scattering_by_density_of_states_microvolt_per_K": {"300 K": -65, "600 K": -85, "900 K": -68}, "undoped_seebeck_coefficient_by_axis_microvolt_per_K": {"a": {"300 K": -21, "600 K": -10, "900 K": -18}, "c": {"300 K": -61, "600 K": -66, "900 K": -70}}, "undoped_conductivity_over_relaxation_time_1e18_per_ohm_m_s": {"300 K": 20, "600 K": 25, "900 K": 31}, "undoped_conductivity_over_relaxation_time_by_axis_1e18_per_ohm_m_s": {"a": {"300 K": 24, "600 K": 30, "900 K": 37}, "c": {"300 K": 12, "600 K": 16, "900 K": 20}}, "undoped_carriers_of_each_sign_per_cm3": {"300 K": 1.4e+20, "600 K": 2.3e+20, "900 K": 3.3e+20}, "fermi_level_above_the_conduction_band_bottom_eV": {"300 K": [0.05, 0.05, 0.06, 0.3], "600 K": [0.06, 0.06, 0.07, 0.28], "900 K": [0.07, 0.07, 0.09, 0.26]}, "conductivity_mass_in_electron_masses": {"300 K": [0.3, 0.3, 0.32, 0.54], "600 K": [0.39, 0.39, 0.4, 0.53], "900 K": [0.45, 0.45, 0.46, 0.54]}, "seebeck_mass_in_electron_masses": {"300 K": [1.1, 1.1, 1.1, 1.2], "600 K": [0.93, 0.92, 0.9, 1.2], "900 K": [0.97, 0.97, 0.97, 1.3]}, "highest_power_factor_over_relaxation_time_1e10_W_per_m_K2_s": {"300 K": 6.5, "600 K": 23, "900 K": 46}, "doping_at_that_power_factor_per_cm3": {"300 K": 1e+21, "600 K": 1e+21, "900 K": 1e+21}, "seebeck_coefficient_at_that_power_factor_microvolt_per_K": {"300 K": -35, "600 K": -66, "900 K": -90}, "overlap_of_these_bands_eV": 0.13}, "ground_state": {"method": "r²SCAN", "program": "dft", "energy_above_hull_meV_per_atom": 92, "magnetic_order": "none"}, "notes_on_the_results": {"notes": ["The undoped crystal's own electrons and holes change the coefficient by 10 μV/K or more up to 10²⁰ per cm³ at 300 K, up to 10²⁰ at 600 K and up to 10²¹ at 900 K, and the second set's often at heavier doping and lower temperature too. Those values hang on the overlap, and on giving electrons and holes the same relaxation time. r²SCAN can close a real gap. HSE06 gives these bands no gap.", "The bands have an overlap of 0.13 eV, against an overlap of 0.17 eV without spin–orbit coupling. A narrow gap or an overlap can change much with the method, and these results with it.", "Within 0.3 eV of their bottom, the conduction bands have minima at a point near k = (0.02, 0.1, 0.02) (one valley, in one spin–orbit branch) and at a point near k = (0.42, 0, 0.28) (6 valleys, 0.27 eV higher). Here k is in the reciprocal axes of the conventional cell. Valleys with a barrier of under 15 meV between them count as one. Where the coupling parts the spins, a valley that is named for a point may lie beside it.", "If the real crystal has a gap, even HSE06 may leave it too narrow or closed, since the structure was relaxed without one, which can move the bonds that set it.", "The undoped values hang on the overlap, and the coefficient above all on the assumption that electrons and holes have the same relaxation time.", "The highest power factor is sought among the dopings of 10¹⁷ to 10²¹ per cm³ that give the coefficient the carriers' own sign, and leave the Fermi level within 0.5 eV of the overlap. At 300, 600 and 900 K it is still rising at one of those limits. At 300, 600 and 900 K its coefficient is under 100 μV/K in size, so the carriers' own conduction of heat would leave a poor thermoelectric.", "The remaining notes are on the crystal's structure and ground state.", "The crystal lies 92 meV per atom above another structure of this formula, a measured one (COD 1563485) in space group I-42d."]}, "run_times": {"this_property": ["r²SCAN+SOC single point with band energies, 4 runs (4 atoms, 756 k-points): from 14 s (bands at 268 k-points) to 43 s (bands at 256 k-points) on 16 vCPUs, summing to 1.7 min.", "BoltzTraP2, band interpolation and Boltzmann transport (4 atoms, 8 bands, 723 irreducible k-points): 31 s on 4 vCPUs (Intel Xeon).", "BoltzTraP2, band interpolation and search for valleys (4 atoms, 8 bands, 723 irreducible k-points): 31 s on 4 vCPUs (Intel Xeon).", "Together these used 31 vCPU-minutes."]}}